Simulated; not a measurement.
{"formula": "La3Mg3TlIn2", "space_group": "P-62m", "property": "Bader charges", "method": {"name": "r²SCAN, with Bader's analysis of the density", "program": "our DFT code", "known_error": "In our tests on over 100 crystals, our DFT code's and VASP's mean charges of an element differed by 0.01 e in the median, and by about 0.3 e at most, in perchlorates, where our DFT code's match a calculation with all the electrons."}, "notes": ["A Bader charge is not an oxidation state: in a salt it's usually smaller, and in an alloy it also counts how the atoms share the space.", "Our own script averages the atoms' charges, and gives any maximum of the density on a bond between two like atoms of a non-metal or metalloid to those atoms.", "Electrons between the atoms, as in an electride, count as an atom's unless the density has a maximum there.", "The values leave out spin–orbit coupling."], "values": {"mean_charges_e": {"La": 1.29, "Mg": 1.22, "Tl": -2.81, "In": -2.35}, "mean_basin_volumes_Å3": {"La": 26.9, "Mg": 10.9, "Tl": 53.1, "In": 45.9}}, "structure": {"cell": {"a": 7.849, "c": 4.842}, "sites": [["La", "3f", 0.4253, 0, 0], ["Mg", "3g", 0.7581, 0, 0.5], ["Tl", "1a", 0, 0, 0], ["In", "2d", "1/3", "2/3", 0.5]], "relaxed_in": "r²SCAN", "starting_structure": "a calculated one from the Open Quantum Materials Database"}, "ground_state": {"method": "r²SCAN", "program": "our DFT code", "energy_above_hull_meV_per_atom": 1, "magnetic_order": "none"}, "run_times": {"this_property": ["Our DFT code, r²SCAN single point with Bader charges (9 atoms, 490 k-points): 65 s on 4 vCPUs (Intel Xeon)."]}}